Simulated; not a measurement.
{"series": "Reduction of Cu(II) with n × sulfate, at a net charge of +2 − 2n, to Cu(I), with no proton", "what_changes": "the number of ligands, n", "about": "These values are gathered from the members' own records, and the series may have further members that aren't given here. A pair of members is compared in the methods that have both. The methods disagree on it if two put it in opposite orders, each by more than any stated margin, and it's otherwise too close to tell if one is within that margin. Signs are counted likewise. A percentage is null where the mean size is within the margin. Agreement between methods doesn't show that they're right.", "quantities": [{"quantity": "standard potential against the hydrogen electrode, in V, with 12 outer waters", "methods_and_checks": ["Single points in def2-TZVPD and SMD water, with any CCSD(T) in a local approximation (DLPNO) and near its basis limit, on B3LYP-D4's structures and vibrations of the lowest forms that a learned potential proposed, at 25 °C. Any CCSD(T) has ωB97M-V's outer waters. All methods share their arrangements, which scatter by about 6 kJ/mol a solute, so small differences between members may be chance. Against 76 potentials that were measured, or follow from measured constants, ωB97M-V's values with 12 outer waters were 0.20 V off on average (34% of their mean size), with a mean error of +0.12. The other methods' average misses were: PBE0-D3(BJ) 0.19, r²SCAN-D4 0.31, CCSD(T) 0.08 (on 12). Between like-charged cases that differ only in the ion or the ligand, the 104 changes were off by 35% of their measured mean size, and 96% of the 83 of 0.2 V or more had the right sign. Within one oxidation state, the 46 changes were off by 14% of their measured mean size, and 100% of the 35 of 0.2 V or more had the right sign. The check of ωB97M-V, whose marks were 0.3 V, 50% and 85%, was passed."], "members": [{"member": "n = 1", "note": "[Cu(SO₄)(H₂O)₅] + e⁻ ⇌ [Cu(SO₄)(H₂O)₂]⁻ + 3 H₂O.", "ωB97M-V": 0.09, "PBE0-D3(BJ)": 0.23, "r²SCAN-D4": -0.07}, {"member": "n = 2", "note": "[Cu(SO₄)₂(H₂O)₄]²⁻ + e⁻ ⇌ [Cu(SO₄)₂]³⁻ + 4 H₂O.", "ωB97M-V": -0.13, "PBE0-D3(BJ)": -0.04, "r²SCAN-D4": -0.39}], "agreement": {"margin": 0.05, "all methods": {"on_each_member's_sign": {"agree": 0, "disagree": 1, "too_close_to_tell": 1}, "on_each_pair's_order": {"agree": 1, "disagree": 0}}, "PBE0-D3(BJ) against ωB97M-V": {"on_each_member's_sign": {"agree": 1, "disagree": 0, "too_close_to_tell": 1}, "on_each_pair's_order": {"agree": 1, "disagree": 0}, "mean_difference": 0.115, "mean_absolute_difference_as_percent_of_the_mean_size": 104.5, "mean_absolute_difference_in_changes_between_members_as_percent_of_their_mean_size": 22.7}, "r²SCAN-D4 against ωB97M-V": {"on_each_member's_sign": {"agree": 1, "disagree": 1}, "on_each_pair's_order": {"agree": 1, "disagree": 0}, "mean_difference": -0.21, "mean_absolute_difference_as_percent_of_the_mean_size": 190.9, "mean_absolute_difference_in_changes_between_members_as_percent_of_their_mean_size": 45.5}}}, {"quantity": "standard potential against the hydrogen electrode, in V, with no outer waters", "methods_and_checks": ["Single points in def2-TZVPD and SMD water, with any CCSD(T) in a local approximation (DLPNO) and near its basis limit, on B3LYP-D4's structures and vibrations of the lowest forms that a learned potential proposed, at 25 °C. Each species' form was chosen by ωB97M-V, allowing for outer waters, and so needn't be its lowest without them, or in another method. Against 76 potentials that were measured, or follow from measured constants, ωB97M-V's values with no outer waters were 0.47 V off on average (83% of their mean size), with a mean error of +0.43. The other methods' average misses were: PBE0-D3(BJ) 0.36, r²SCAN-D4 0.27, LC-ωPBE-D3(BJ) 0.44, CCSD(T) 0.29 (on 12). Between like-charged cases that differ only in the ion or the ligand, the 104 changes were off by 29% of their measured mean size, and 99% of the 83 of 0.2 V or more had the right sign. Within one oxidation state, the 46 changes were off by 18% of their measured mean size, and 100% of the 35 of 0.2 V or more had the right sign. The check of ωB97M-V, whose marks were 0.3 V, 50% and 85%, was missed."], "members": [{"member": "n = 1", "note": "[Cu(SO₄)(H₂O)₅] + e⁻ ⇌ [Cu(SO₄)(H₂O)₃]⁻ + 2 H₂O.", "ωB97M-V": 0.44, "PBE0-D3(BJ)": 0.23, "r²SCAN-D4": 0.0, "LC-ωPBE-D3(BJ)": 0.5}, {"member": "n = 2", "note": "[Cu(SO₄)₂(H₂O)₄]²⁻ + e⁻ ⇌ [Cu(SO₄)₂]³⁻ + 4 H₂O.", "ωB97M-V": 0.23, "PBE0-D3(BJ)": -0.01, "r²SCAN-D4": -0.29, "LC-ωPBE-D3(BJ)": 0.37}], "agreement": {"margin": 0.05, "all methods": {"on_each_member's_sign": {"agree": 0, "disagree": 1, "too_close_to_tell": 1}, "on_each_pair's_order": {"agree": 1, "disagree": 0}}, "PBE0-D3(BJ) against ωB97M-V": {"on_each_member's_sign": {"agree": 1, "disagree": 0, "too_close_to_tell": 1}, "on_each_pair's_order": {"agree": 1, "disagree": 0}, "mean_difference": -0.225, "mean_absolute_difference_as_percent_of_the_mean_size": 67.2, "mean_absolute_difference_in_changes_between_members_as_percent_of_their_mean_size": 14.3}, "r²SCAN-D4 against ωB97M-V": {"on_each_member's_sign": {"agree": 0, "disagree": 1, "too_close_to_tell": 1}, "on_each_pair's_order": {"agree": 1, "disagree": 0}, "mean_difference": -0.48, "mean_absolute_difference_as_percent_of_the_mean_size": 143.3, "mean_absolute_difference_in_changes_between_members_as_percent_of_their_mean_size": 38.1}, "LC-ωPBE-D3(BJ) against ωB97M-V": {"on_each_member's_sign": {"agree": 2, "disagree": 0}, "on_each_pair's_order": {"agree": 1, "disagree": 0}, "mean_difference": 0.1, "mean_absolute_difference_as_percent_of_the_mean_size": 29.9, "mean_absolute_difference_in_changes_between_members_as_percent_of_their_mean_size": 38.1}}}]}